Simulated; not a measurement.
{"compound": "Cr(C11H14)(CO)3", "formula": "C14H14CrO3", "g_per_mol": 282.3, "ligands_with_charges_guessed_from_their_bond_lengths": {"C11H14": "CC1Cc2ccccc2C1C, bound by 6 C", "CO": "[C-]#[O+], bound by 1 C"}, "crystal": "The start is a measured structure (at 173 K, Malisa V. Troutman et al., 1999, doi:10.1021/ja990535w; COD 4116396). As it's used here, it's in P2_12_12_1 and is made of molecules, with 4 C14H14CrO3 in a primitive cell.", "method": "Plane-wave PAW DFT in VASP 6.6.1, at 520 eV, without spin–orbit coupling. rev-vdW-DF2 relaxed the crystal, with its cell and in its starting symmetry unless a mode at Γ proved clearly unstable, and the free molecule. r²SCAN-D4, r²SCAN+rVV10 and, in all but the dearest crystals, PBE0-D4 are single points on those structures. The compound is taken to stay this crystal and to evaporate whole: melting, other crystal forms, the loss of a ligand and decomposition weren't calculated, so a value doesn't show that it can be sublimed. Each molecule is in a cube that keeps it over 9 Å from its images, with a dipole correction. The crystal's k-mesh is 2×2×1 for its energies, in a primitive cell of 7.4×9.8×17.6 Å, and repeats over at least 10.5 Å for its relaxation. PBE0's exact exchange is cut off at 7 Å in both phases. No larger or smaller molecule was tried in the vapour. Every method shares rev-vdW-DF2's harmonic vibrations. The crystal has no thermal expansion or disorder, which overstates the entropy of sublimation and the pressure. The gas is ideal, with one conformer and any mirror image. Above its melting point the real pressure is the liquid's, which is lower. The vibrations come from finite differences, of 0.007 Å in the gas and 0.007 Å in the crystal, in a cell of 256 atoms at one k-point, with Phonopy and no dipole–dipole correction. Imaginary modes count as real, and none as under 8 cm⁻¹. By our own approximation, each group that can turn has a weak further spring, so that its entropy tends to a free rotor's and doesn't grow without limit.", "known_errors": ["In a check against measurements, rev-vdW-DF2 met our marks for enthalpies and temperatures, but missed our mark for changes between like compounds. They're mostly halides, carbonyls, cyclopentadienyls and β-diketonates, with no amide or alkoxide. Some vibrations, single points and gases' shapes were redone after its first scores.", "On 69 measured crystals the enthalpy's mean error was 13% in rev-vdW-DF2, 13% in r²SCAN-D4, 19% in r²SCAN+rVV10 and 11% in PBE0-D4, with biases of +8%, +3%, +17% and +3%. Part of that is the measurements', as two of one compound differ by 13% on average, in the 39 that have several. In rev-vdW-DF2 the change between 92 like pairs was off by 14 kJ/mol (81% of its mean size), with the right sign in 40 of the 53 changes of 10 kJ/mol or more.", "On 29, the kelvins at which a measured pressure is reached were off by 8%, 12%, 8% and 12%, in that order of methods, and the pressures by a mean 1.0, 1.6, 1.0 and 1.7 powers of ten. For the 16 metal-organics, hypothetical packings included, log10 of the calculated pressure over the measured one averaged +1.2, +1.9, +0.1 and +2.4, and 9 M(acac)3's entropies of sublimation were 12 to 20% too high, which r²SCAN+rVV10's high enthalpies offset.", "Hypothetical packings were off by 24% in 25 enthalpies and 15% in 6 temperatures, in rev-vdW-DF2. The worst temperature, ZrBr4's, was off by -44%.", "A second DFT program, our DFT code, repeated 44 early crystals' static energies on the same structures. It differed by a mean 1.5% in r²SCAN+rVV10, but was always lower in rev-vdW-DF2: by 4 to 7% for compounds with carbon, and by up to 18% for halides.", "In small crystals, 680 eV (six tested) or finer grids (five) moved the static energies by 0.6% at most. Another 3 Å on the least vacuum and the mesh's least repeat (eleven) moved them by up to 0.3%, or 2% in SbI3. A larger cell for the vibrations moved six crystals' entropies by up to 1.6%, and their lowest optical modes by up to 7%, but in 39 whose first cell had forces of over 0.04 eV/Å it moved the entropy by up to 6%, and in 17 of those a low mode by 10 to 58%. ", "For a random 30 early molecules of over 35 atoms, a longer search of the gas's shapes, from another seed, gained at most 0.6 kJ/mol (0.3% of the static energy). "], "spin": {"net_unpaired_electrons": "0", "about": "No other spin of the crystal's own molecule was calculated."}, "sublimation": [{"change": "Cr(C11H14)(CO)3, crystal → Cr(C11H14)(CO)3, gas", "static_energy_kJ_per_mol": {"rev-vdW-DF2": 112.5, "r²SCAN-D4": 106.9, "r²SCAN+rVV10": 119.1, "PBE0-D4": 103.6, "range": "15.5 kJ/mol, 14% of their mean size"}, "enthalpy_at_298_K_kJ_per_mol": {"rev-vdW-DF2": 106.7, "r²SCAN-D4": 101.1, "r²SCAN+rVV10": 113.3, "PBE0-D4": 97.8, "range": "15.5 kJ/mol, 15% of their mean size"}, "entropy_at_298_K_and_1_bar_J_per_mol_K": 225, "zero_point_change_kJ_per_mol": -4.2}], "vapour_pressure_over_the_crystal": {"°C": [25, 50, 100, 150], "log10_Pa": {"r²SCAN-D4": [-1.0, 0.4, 2.6, 4.2], "r²SCAN+rVV10": [-3.1, -1.6, 0.9, 2.7], "PBE0-D4": [-0.4, 0.9, 3.0, 4.6]}, "K_at_which_it_is_133_Pa_(1_Torr)": {"rev-vdW-DF2": 382, "r²SCAN-D4": 362, "r²SCAN+rVV10": 406, "PBE0-D4": 350, "range": "56 K, 15% of their mean size"}}, "parts_of_the_first_static_energy_kJ_per_mol": {"parting_the_rigid_molecules_in_rev-vdW-DF2": 117.6, "their_relaxing_in_the_gas_in_rev-vdW-DF2": -5.1, "the_D4_term_of_r²SCAN-D4": 59.0, "the_D4_term_of_PBE0-D4": 95.0}, "in_rev-vdW-DF2": {"mean_bonds_Å": {"measured": {"Cr–C": 2.099}, "relaxed_crystal": {"Cr–C": 2.092}, "gas": {"Cr–C": 2.083}}, "crystal": {"density_g_per_cm3": 1.465, "short_contacts_between_molecules_Å": {"O···H": 2.39, "C···H": 2.67, "C···C": 3.43, "Cr···O": 4.27}, "lowest_optical_modes_at_Γ_cm-1": "22 24 35 36 37 39 40 43 47 51 53 57", "space_group": "P2_12_12_1", "hall_symbol": "P 2ac 2ab", "cell_Å_and_degrees": [7.372, 9.849, 17.629, 90.0, 90.0, 90.0], "fractional_sites": "Cr 0.2428 0.4847 0.0280; O 0.6307 0.4712 0.9778; O 0.1931 0.7472 0.9449; O 0.1428 0.3403 0.8845; C 0.4783 0.4784 0.9976; C 0.2138 0.6440 0.9775; C 0.1814 0.3971 0.9412; C 0.3239 0.9134 0.2009; C 0.9795 0.7546 0.2173; C 0.3971 0.6591 0.1832; C 0.2950 0.7858 0.1536; C 0.0944 0.7381 0.1452; C 0.2117 0.3133 0.1086; C 0.0376 0.3603 0.0863; C 0.3395 0.4057 0.1391; C 0.9873 0.4980 0.0961; C 0.2902 0.5431 0.1503; C 0.1157 0.5888 0.1277; H 0.4684 0.9423 0.2008; H 0.2810 0.8988 0.2603; H 0.2468 0.9998 0.1775; H 0.9604 0.8627 0.2313; H 0.8443 0.7090 0.2094; H 0.0440 0.7048 0.2666; H 0.5410 0.6582 0.1668; H 0.3908 0.6536 0.2459; H 0.3450 0.8056 0.0956; H 0.0273 0.7923 0.0984; H 0.2501 0.2080 0.0985; H 0.9428 0.2903 0.0593; H 0.4759 0.3701 0.1526; H 0.8559 0.5343 0.0761"}, "gas": {"Cr(C11H14)(CO)3": {"search": "The learned potential OrbMol-v2 relaxed 32 shaken starts, with any groups turned, and no other isomer tried. DFT relaxed the shape that it has in the crystal's start, and the potential's lowest. They ended within 0.3 kJ/mol. One ring was then turned halfway to its next atom and it was relaxed again, which gained under 0.3 kJ/mol, if anything.", "ligand_atoms_at_bonding_distance": "Cr has 9 C", "dipole_D": 6.33, "symmetry_within_0.3_Å": {"symmetry_number": 1, "is_chiral": true}, "lowest_modes_cm-1": "22 59 77 81 82 91 116 142 201 225 233 237", "structure_Å": "Cr -0.245 0.716 -0.625; O 0.292 2.412 1.791; O -0.868 3.188 -2.215; O 2.656 0.977 -1.341; C 0.079 1.769 0.834; C -0.620 2.227 -1.595; C 1.518 0.897 -1.073; C 2.142 -2.548 2.620; C -0.869 -2.555 2.642; C 1.291 -2.160 0.215; C 1.368 -1.642 1.672; C -0.114 -1.349 2.061; C -1.497 -0.520 -1.949; C -2.301 -0.031 -0.878; C -0.304 -1.226 -1.682; C -1.912 -0.247 0.461; C 0.079 -1.456 -0.334; C -0.717 -0.967 0.729; H 3.187 -2.649 2.288; H 1.708 -3.559 2.665; H 2.157 -2.138 3.642; H -0.452 -2.853 3.615; H -1.931 -2.309 2.791; H -0.820 -3.425 1.966; H 2.209 -1.960 -0.359; H 1.124 -3.255 0.194; H 1.873 -0.660 1.630; H -0.167 -0.515 2.781; H -1.780 -0.300 -2.979; H -3.192 0.558 -1.099; H 0.336 -1.550 -2.504; H -2.501 0.174 1.278"}}}, "run_times": ["r²SCAN single point on a molecule, to choose its spin, in VASP (32 atoms): 79 s on 16 vCPUs (AMD EPYC).", "rev-vdW-DF2 relaxation of a crystal and its cell in VASP (128 atoms): 4,101 s on 16 vCPUs (Intel Xeon).", "rev-vdW-DF2 force constants of a crystal by finite differences in VASP, 9 runs (256 atoms): 2,967 to 6,684 s each on 32 vCPUs (AMD EPYC, Intel Xeon).", "phonons and free energies from the force constants, in Phonopy (128 atoms): 4 s on 4 vCPUs (AMD EPYC).", "single points on a crystal, up to r²SCAN+rVV10, in VASP (128 atoms): 788 s on 16 vCPUs (Intel Xeon).", "single points on a crystal, up to PBE0, in VASP (128 atoms): 3,265 s on 16 vCPUs (Intel Xeon).", "rev-vdW-DF2 single point on a molecule in its crystal's shape, in VASP (32 atoms): 132 s on 16 vCPUs (Intel Xeon).", "a search of a molecule's shapes, with the learned potential OrbMol-v2 (32 atoms): 153 s on 8 vCPUs (AMD EPYC).", "rev-vdW-DF2 relaxation of a molecule in VASP, 3 runs (32 atoms): 1,317 to 2,527 s each on 16 vCPUs (AMD EPYC).", "rev-vdW-DF2 force constants of a molecule by finite differences in VASP, 4 runs (32 atoms): 1,890 to 2,294 s each on 16 vCPUs (AMD EPYC, Intel Xeon).", "single points on a molecule, up to r²SCAN+rVV10, in VASP (32 atoms): 445 s on 16 vCPUs (Intel Xeon).", "single points on a molecule, up to PBE0, in VASP (32 atoms): 345 s on 16 vCPUs (AMD EPYC)."]}